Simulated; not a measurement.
{"step": "Rh(C2H4)(Cp)* → Rh(C2H4)* + (Cp)*", "abbreviations": {"Cp": "cyclopentadienyl, C5H5"}, "face": "Rh(211)", "about": "Part of a network of reactions for the thermal atomic layer deposition of Rh on itself. The slab was cut from the crystal at rev-vdW-DF2's lattice (a = 3.811 Å), and is 8.4 Å thick, with its lowest 50% of atoms held. It has (111) terraces three atoms wide, between (100) steps. In rev-vdW-DF2's tests of this slab with Cl, CO and an adatom, a finer k-mesh than the energies' moved an energy of adsorption by up to 0.02 eV (1.3%), a wider cell (where the site was the same) by 0.006 eV (0.4%), and more held layers by 0.03 eV (1.7%), where the percentages are of those energies' mean size. The clean slab has no moment in rev-vdW-DF2, but r²SCAN+rVV10 has a magnetic state that is 2 meV an atom lower, which isn't used.", "method": "Plane-wave PAW DFT in our DFT code. rev-vdW-DF2 made the structures and vibrations, from starts that learned potentials proposed, and r²SCAN+rVV10, optB88-vdW and RPBE are single points on those structures. optB88-vdW is close kin to rev-vdW-DF2, so their agreement shows little, and RPBE has no dispersion, so it binds large fragments too weakly. A star marks what is adsorbed. Each fragment is alone in its cell on a clean face, where a film that grows is crowded and rough. Energies are electronic, with no zero-point energy unless they say so. The slab is Rh72, with its lowest 36 atoms held, in a cell of 1.07 nm² by 25 Å, with a dipole correction. Its k-mesh is 2×2 shifted for structures and 3×3 for energies, which are extrapolated from a Gaussian smearing of 0.2 eV. Each energy had a search for lower electronic states. rev-vdW-DF2's also tested for a magnet, and the other methods have spin only where it found one. Wavenumbers are with the slab held still, so by the reduced mass the stretch of a bond to one of its atoms is too low, by up to about half where that atom is much the lighter. Reactants and products are each at their lowest found, and apart, from runs that aren't among those timed here. Atoms count as bonded within 1.22 times the sum of their covalent radii plus 0.1 Å, and hollows of different stacking aren't told apart.", "search": "The learned potential PET-MAD began 32 scans, and refined the lowest, which it also tried at 24 other places. Another learned potential climbed from 32 copies of the lowest tops. DFT tried 2 of the lowest paths, and a lower one may exist. Moves between sites and conformers are taken to be faster than the step. One calculator jumped between all these structures, which is the likely cause of any warning on its trajectory's energy.", "known_errors": ["Against 15 barriers of small molecules on Ru, Rh, Ir and NiAl, derived from measurements (three are those of functionals that match molecular beams, one of them RPBE), the mean absolute error was 0.41 eV (46% of the mean size) in rev-vdW-DF2, 0.50 (55%) in r²SCAN+rVV10, 0.35 (39%) in optB88-vdW and 0.16 (18%) in RPBE. On average rev-vdW-DF2 put the 7 from the gas 0.56 eV (77%) too low, the 5 splittings on the surface 0.29 eV (31%) too low and the 3 recombinations 0.28 eV (22%) too high. In rev-vdW-DF2, 29 differences between them of over 0.2 eV (0.87 on average) were 58% off, and 86% had the right sign. So rev-vdW-DF2 missed our pass mark (0.2 eV and 25%, with differences under 50% off and 85% right in sign). RPBE met it. Trends between faces are barely tested. No measured case had a halogen, a precursor or a large ligand, or was on Mo or a silicide.", "In all 26 whole reactions that were checked against tabulated enthalpies (of metal halides, carbonyls and RuO₄), all four methods put the way from the gaseous precursor to the film too far uphill, by a mean 1.6 to 1.9 eV a molecule (47% to 57% of the mean size). Their spread doesn't show this error, and how it's shared among the steps is unknown.", "A random 162 steps were searched again on PET-MAD alone, about three times as hard and from another seed. In rev-vdW-DF2 its top was over 0.1 eV lower (about 14% of a typical barrier) in 24, and that much higher in 11. Only 10 of the lower ones were converged saddles that lead to the products, and those were at most 0.5 eV lower.", "As a test of the program alone, VASP made r²SCAN+rVV10 single points on the same structures for 1099 steps of smaller fragments without spin. Its barriers differed from our DFT code's by a mean 0.004 eV (0.6% of their mean size), and by at most 0.03."], "outcome": "On the lowest proposed path DFT found no saddle, and its start relaxed straight to the products. The top is no stationary point: DFT relaxed it with its reacting coordinates held where PET-MAD's path was highest, and with springs on any other bond within the adsorbate that was about to part.", "top_above_the_reactants_eV": {"rev-vdW-DF2": 0.03, "r²SCAN+rVV10": 0.05, "optB88-vdW": 0.04, "RPBE": 0.08, "range": "0.05 eV, of values near zero (0.02 eV without RPBE)"}, "reaction_energy_eV": {"rev-vdW-DF2": -0.62, "r²SCAN+rVV10": -0.62, "optB88-vdW": -0.61, "RPBE": -0.88, "range": "0.27 eV, 40% of their mean size (0.01 eV without RPBE)", "signs": "agree"}, "rates": {"about": "By transition-state theory, at kT/h over the highest in free energy of the top and the two sides, with no tunnelling, diffusion or count of equivalent paths. Where two fragments meet, a constant is per site, and is to be multiplied by both coverages. The adsorbate's atoms vibrate harmonically on a rigid slab, with imaginary modes and those under 50 cm⁻¹ raised to that, which understates the entropy of what is loosely bound.", "°C": [200, 300, 400], "forward": {"rev-vdW-DF2_zero_point_change_to_the_top_eV": -0.03, "rev-vdW-DF2_prefactor_over_the_top_at_300_°C_per_s": "4.5e+12", "log10_rate_constant_per_s": {"rev-vdW-DF2": [12.6, 12.7, 12.7], "r²SCAN+rVV10": [12.5, 12.5, 12.6], "optB88-vdW": [12.5, 12.6, 12.6], "RPBE": [12.1, 12.3, 12.3], "range": [0.5, 0.4, 0.4], "range_without_RPBE": [0.1, 0.2, 0.1]}}, "backward": {"rev-vdW-DF2_zero_point_change_to_the_top_eV": -0.02, "rev-vdW-DF2_prefactor_over_the_top_at_300_°C_per_s": "6.9e+11", "log10_rate_constant_per_s": {"rev-vdW-DF2": [5.2, 6.3, 7.1], "r²SCAN+rVV10": [5.0, 6.2, 7.0], "optB88-vdW": [5.1, 6.3, 7.1], "RPBE": [1.8, 3.6, 4.8], "range": [3.4, 2.7, 2.3], "range_without_RPBE": [0.2, 0.1, 0.1]}}}, "in_rev-vdW-DF2": {"apart": {"Rh(C2H4)(Cp)*": "Rh to 5 Rh; C to 1 Rh (×4)", "Rh(C2H4)*": "Rh to 5 Rh", "(Cp)*": "C to 1 Rh (×5)"}, "along_the_path": {"top": {"eV_against_the_top_on_the_structures_mesh": 0.0, "parting_Rh1–C14_Å": 2.4, "bonded": "Rh to 5 Rh; C to 1 Rh (×5)"}, "after": {"eV_against_the_top_on_the_structures_mesh": -0.17, "parting_Rh1–C14_Å": 3.0, "bonded": "Rh to 5 Rh; C to 1 Rh (×5)"}}, "at_the_top": {"bonds_to_the_slab_Å": {"Rh1–Rh(s)": [2.64, 2.64, 2.68, 2.71, 2.72], "C8–Rh(s)": [2.2], "C10–Rh(s)": [2.17], "C12–Rh(s)": [2.11], "C14–Rh(s)": [2.53], "C16–Rh(s)": [2.19]}, "own_bonds_Å": {"Rh1–C2": 2.15, "Rh1–C5": 2.2, "C2–C5": 1.4, "C8–C10": 1.47, "C10–C12": 1.48, "Rh1–C14": 2.4, "C12–C14": 1.47, "C8–C16": 1.44, "C14–C16": 1.46}, "bader_charge_e": -0.11, "bader_charges_e": {"Rh1": 0.18, "C2": -0.11, "C5": -0.09, "C8": -0.09, "C10": -0.09, "C12": -0.1, "C14": -0.11, "C16": -0.09}, "work_function_eV": {"clean": 5.15, "with_it": 4.27}, "d_band_centre_of_the_bonded_atoms_when_clean_eV": -1.78, "largest_move_of_a_slab_atom_Å": 0.12, "wavenumbers_cm-1": "52i 69 92 115 127 135 140 171 197 287 332 338 379 419 562 587 589 721 739 764 774 778 792 857 869 879 900 908 915 931 979 1013 1025 1161 1205 1214 1235 1269 1325 1329 1398 1475 2922 2997 3020 3055 3067 3068 3085 3094 3106", "structure_Å": "Rh1 0.00 0.00 0.87; C2 0.49 1.21 2.58; H3 1.42 1.75 2.38; H4 0.51 0.55 3.45; C5 -0.72 1.70 2.07; H6 -0.73 2.63 1.49; H7 -1.69 1.44 2.50; C8 -1.18 -3.59 1.79; H9 -0.84 -4.61 1.95; C10 -2.59 -3.24 1.56; H11 -3.39 -3.94 1.82; C12 -2.71 -1.80 1.91; H13 -3.63 -1.42 2.36; C14 -1.39 -1.30 2.33; H15 -1.33 -0.55 3.11; C16 -0.46 -2.43 2.25; H17 0.50 -2.45 2.77; Rh(s) -0.97 0.91 -1.40; Rh(s) 1.12 -0.81 -1.38; Rh(s) 1.44 1.70 -0.67; Rh(s) -0.23 -2.59 0.07; Rh(s) -2.43 -0.79 0.08; Rh(s) -2.73 -3.38 -0.60"}}, "notes": ["Another path has a saddle in rev-vdW-DF2, at +0.58 eV from this top."], "doubts": ["Some of these results are doubtful; see the notes after them."], "notes_on_the_results": {"doubts": ["Rh(C2H4)(Cp)* has a ring that lies on the slab, and holds its Rh by only one carbon, so it's well on the way to splitting."]}, "run_times": ["a search for a fragment's poses with the learned potential PET-MAD (89 atoms): 980 s on 16 vCPUs (AMD EPYC).", "a search for a step's saddles with the learned potential PET-MAD (89 atoms): 1,149 s on 16 vCPUs (AMD EPYC).", "rev-vdW-DF2 search for a saddle and its ends in our DFT code, with the learned potential PET-MAD choosing the steps, 2 runs (89 atoms): 214 to 1,181 s each on 16 vCPUs (AMD EPYC).", "rev-vdW-DF2 relaxation of a slab in our DFT code (72 atoms): 34 s on 16 vCPUs (AMD EPYC).", "rev-vdW-DF2 single point on a slab in our DFT code, with a search for lower electronic states, 3 runs (72 to 89 atoms): 25 to 652 s each on 16 vCPUs (AMD EPYC, Intel Xeon).", "r²SCAN+rVV10 single point on a slab in our DFT code, with a search for lower electronic states, 2 runs (72 to 89 atoms): 122 to 162 s each on 16 vCPUs (AMD EPYC).", "optB88-vdW single point on a slab in our DFT code, with a search for lower electronic states, 2 runs (72 to 89 atoms): 38 to 111 s each on 16 vCPUs (AMD EPYC, Intel Xeon).", "RPBE single point on a slab in our DFT code, with a search for lower electronic states, 2 runs (72 to 89 atoms): 29 to 134 s each on 16 vCPUs (AMD EPYC, Intel Xeon).", "searches for saddles and their ends with a learned potential, and not DFT (89 atoms): 32 s on one shared H100.", "rev-vdW-DF2 force constants of an adsorbate by finite differences in our DFT code, 3 runs (89 atoms): 593 to 2,177 s each on 16 vCPUs (AMD EPYC, Intel Xeon)."]}